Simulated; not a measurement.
{"formula": "Pd2AuF6", "space_group": "C2/m", "property": "a calculation that gave no result", "of": {"calculation": "magnetocrystalline anisotropy", "settings": {"functional": "r2SCAN", "self-consistent": false}}, "method": {"name": "magnetocrystalline anisotropy, for the crystal as relaxed in r²SCAN+rVV10", "program": "dft"}, "notes": ["The remaining notes are on the crystal's structure and ground state.", "Without a U, the gap in r²SCAN+rVV10 of a compound with moments on an open d shell can be several times too narrow.", "r²SCAN+rVV10 can choose the wrong magnetic order, or give one to a crystal that really has none."], "structure": {"cell": {"a": 12.371, "b": 6.84, "c": 3.285, "beta": 97.75}, "sites": [["Pd", "4e", 0.25, 0.25, 0], ["Au", "2c", 0, 0, 0.5], ["F", "4i", 0.2397, 0, 0.3027], ["F", "8j", 0.0939, 0.2313, 0.7862]], "relaxed_in": "r²SCAN+rVV10", "starting_structure": "a calculated one from the Alexandria database"}, "ground_state": {"method": "r²SCAN+rVV10", "program": "dft", "energy_above_hull_meV_per_atom": 150, "magnetic_order": "antiferromagnetic"}, "notes_on_the_results": {"notes": ["The anisotropy is not settled, since second variation couldn't be solved, and self-consistent runs alone aren't made for an order of so low a symmetry. The finest k-mesh has 60 points, with a smearing of 0.05 eV."]}, "run_times": {"this_calculation": ["r²SCAN single point with force-theorem magnetic anisotropy, stopped by an error (18 atoms, 60 k-points, spin-polarised): 30 s on 16 vCPUs (AMD EPYC).", "r²SCAN single point (18 atoms, 60 k-points, spin-polarised): 8 s on 16 vCPUs (AMD EPYC).", "pymatgen, Ewald sums of magnetic dipoles: 2 s on 4 vCPUs (Intel Xeon).", "Together these used 10 vCPU-minutes."]}}